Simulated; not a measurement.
{"property": "migration barrier of a dopant or an impurity", "host": "HfSiO4", "host_structure": "zircon-type", "guest": "K", "defect": "interstitial K", "charge": 1, "unpaired_electrons": 0, "choice_of_charge": "Only this charge was tried. It needn't be the stable one at a given Fermi level.", "definition": "The highest point of the lowest path that was found on which the guest can travel without end in at least one direction, counted from the defect's lowest form (a form is a relaxed local minimum), at a fixed charge and spin. As for diffusion in equilibrium, the path needn't pass through that form, though a guest that starts there has to get out of it first. The guest may take a host atom's site while that atom stays beside it (within 3.3 Å for the lowest form, unless the path has a lower one, and about 4.7 Å on the way, or 0.3 Å more in the larger cell). It leaves out the energy to form the defect, and any trapping at others.", "method": "Plane-wave PAW DFT in our DFT code, on the host's r²SCAN lattice, with the supercell fixed and all atoms free. Forms were relaxed from many starts and joined by climbing-image elastic bands, in r²SCAN at 420 eV, in 96 sites with one mean-value k-point. The search then went on from its low forms and hops in 324 sites with the Γ point. In all it took 62 relaxations and 40 bands in r²SCAN. r²SCAN's barrier is from single points on the deciding structures, at 520 eV with one mean-value k-point. HSE06's adds to each of those the change from r²SCAN to HSE06 in the 96-site cell, where both relaxed the forms and the bands. HSE06 had no search of its own. The barrier has no spin polarisation. Single points at 420 eV, with the searches' k-points, then tested the lowest form and the highest saddle against r²SCAN's triplet and, if that lay under 2.5 eV above, against a start with opposite spins. Warnings about magnetism can come from those. A charged cell has a uniform background, and no correction, which would nearly cancel in a barrier. There is no zero-point, thermal, spin–orbit or added dispersion term.", "known_errors": "Against measured barriers of interstitials, r²SCAN missed 13 in covalent semiconductors, mostly silicon, by 0.11 eV on average (at worst 0.75 too low); 5 of H, Li and He in TiO₂, SnO₂ and In₂O₃ by 0.42 eV on average (at worst 1.15 too low); and 10 loosely measured ones, most in nitrides, by 0.43 eV on average (at worst 1.15 too low). HSE06 did about as well. None was of a halogen or in HfO₂, ZrO₂ or Al₂O₃, and a measured barrier can include trapping or be along a harder direction. The search can miss a lower form or path. A second one, with other random starts and twice the effort, moved 3 of 97 barriers by over 0.1 eV. VASP, on the same structures, came within 0.02 eV of 18 r²SCAN barriers of closed-shell defects in hosts with a gap, on average, and 0.11 at worst.", "migration_barrier_eV": {"r2SCAN": 0.05, "HSE06": 0.03}, "r2SCAN_barrier_is_for_travel": "along [0 0 1]", "directions": {"about": "These are r²SCAN's as relaxed, and those by extent count from form A. Directions and planes are in the conventional cell, and stand for their equivalents, which together may span more dimensions than one path does. All but the lowest had a lighter search, and so are upper bounds.", "r2SCAN_barriers_by_extent_of_travel_eV": {"along [0 0 1]": 0.05, "in all three dimensions": 2.17}}, "path": {"about": "Structures and energies here are r²SCAN's as relaxed, before the final single points, and energies count from form A. A letter stands for all of a form's copies by symmetry, and a hop may be taken either way. Up to five of the lowest forms are listed, with those on the path. Other atoms than those named may lie well off their sites.", "forms": {"A": {"r2SCAN_energy_eV": 0.0, "is": "K between the sites. Nearest to the guest are 4 O at 2.23 to 2.25 Å, 2 O at 2.52 to 2.54 Å, 1 Si at 2.58 Å and 1 Hf at 2.64 Å."}, "B": {"r2SCAN_energy_eV": 0.99, "is": "K between the sites. Nearest to the guest are 4 O at 2.20 to 2.39 Å and 1 O at 2.70 Å."}}, "hops": [{"hop": 1, "between": ["A", "A"], "largest_moves": "K by 1.6 Å", "r2SCAN_energies_along_it_eV": [0.0, 0.02, 0.05, 0.02, 0.0], "is_the_highest": true}], "a_sequence_of_hops_that_repeats": [1], "at_the_highest_saddle": "Nearest to the guest are 6 O at 2.21 to 2.41 Å, 2 Si at 2.63 Å and 2 Hf at 2.74 Å."}, "r2SCAN_as_relaxed_by_sites_in_the_supercell_eV": {"96": 0.06, "324": 0.05, "96, for the larger cell's form and saddle": 0.06}, "structures": {"about": "The cells are the host's r²SCAN ones. The atoms are those within 4.5 Å of the guest, in Å from it, as r²SCAN relaxed them. The saddle needn't lie beside the lowest form.", "space_group": "I4_1/amd (141)", "conventional_cell_ang": [[6.582, 0.0, 0.0], [0.0, 6.582, 0.0], [0.0, 0.0, 5.971]], "supercell_ang": [[-9.872, 9.872, 8.957], [9.872, -9.872, 8.957], [9.872, 9.872, -8.957]], "lowest_form": ["K 0.00 0.00 0.00", "O 2.15 -0.43 -0.43", "O -0.44 2.14 0.48", "O -1.93 -0.54 -1.02", "O -0.55 -1.90 1.08", "O 0.47 1.67 -1.82", "O 1.65 0.48 1.87", "Si -1.83 -1.82 0.03", "Hf 1.86 1.87 0.03", "Si 1.82 -1.64 -1.47", "O 0.48 -1.53 -2.39", "Si -1.65 1.82 1.52", "Hf -1.71 1.82 -1.50", "Hf 1.81 -1.70 1.56", "O -1.55 0.48 2.45", "O 1.72 -2.84 -0.36", "O -2.85 1.73 0.42", "O -1.74 -2.93 -1.11", "O -2.95 -1.73 1.17", "O -1.61 0.49 -3.32", "Hf -1.64 -1.63 -2.94", "O 0.48 -1.60 3.37", "Si 1.67 1.70 -2.94", "Hf -1.64 -1.63 3.00", "Si 1.68 1.68 2.99", "O 2.91 1.78 -1.88", "O 1.77 2.92 1.94", "O 3.83 1.74 0.44", "O 1.73 3.84 -0.39", "O 2.93 -1.73 -2.62", "O -1.68 3.83 -1.10", "O 3.82 -1.67 1.16", "O -1.73 2.94 2.68", "O 1.70 0.47 -4.00", "O 0.45 1.71 4.05"], "highest_saddle": ["K 0.00 0.00 0.00", "O -2.14 -0.47 -0.30", "O 2.14 -0.47 0.30", "O 0.45 1.96 -1.17", "O -0.45 1.96 1.17", "O 0.52 -1.58 -1.74", "O -0.52 -1.58 1.74", "Si 1.86 -1.69 -0.76", "Si -1.86 -1.69 0.76", "Hf 1.79 1.92 0.77", "Hf -1.79 1.92 -0.77", "O -1.60 0.55 -2.56", "O 1.60 0.55 2.56", "Hf -1.72 -1.60 -2.24", "Hf 1.72 -1.60 2.24", "Si 1.67 1.81 -2.24", "Si -1.67 1.81 2.24", "O 1.69 -2.84 0.35", "O -1.69 -2.84 -0.35", "O 2.88 1.81 -1.15", "O -2.88 1.81 1.15", "O 1.66 0.54 -3.25", "O -1.66 0.54 3.25", "O 2.96 -1.71 -1.92", "O -2.96 -1.71 1.92", "O -1.70 3.90 -0.35", "O 1.70 3.90 0.35", "O -3.77 1.79 -1.17", "O 3.77 1.79 1.17", "O -1.70 2.97 -2.66", "O 1.70 2.97 2.66", "Hf 1.66 -1.55 -3.73", "Hf -1.66 -1.55 3.73", "O -0.43 -1.54 -4.10", "O 0.43 -1.54 4.10", "Si -1.64 1.72 -3.70", "Si 1.64 1.72 3.70"]}, "warnings_in_any_run_including_those_set_aside": {"cutoff_below_recommended": "The cutoff of 420 eV is below the recommended 500 eV.", "changed_orbitals": "An atom's p, d or f electrons moved to other orbitals or atoms between two SCF runs.", "neb_end_point": "The last end point is at least 0.369 eV higher than another geometry on the same side of the energy maximum, so the barrier from this end point is underestimated."}, "run_times": ["a first look at one charge, with several r²SCAN relaxations side by side, in our DFT code (97 atoms): 223 s on 16 vCPUs (AMD EPYC).", "a stretch of the search, which is many r²SCAN relaxations and elastic bands, in our DFT code, 2 runs (97 to 325 atoms): 2,298 to 4,483 s each on 16 vCPUs (AMD EPYC).", "r²SCAN single point, in our DFT code, 2 runs (97 atoms): 23 to 29 s each on 16 vCPUs (AMD EPYC).", "r²SCAN single point, at the higher cutoff and on the finer mesh, in our DFT code, 2 runs (325 atoms): 160 to 182 s each on 16 vCPUs (AMD EPYC).", "relaxations in r²SCAN and then in HSE06, in our DFT code (97 atoms): 111 s on 16 vCPUs (AMD EPYC).", "elastic bands in r²SCAN and then in HSE06, with their ends' relaxations, in our DFT code (97 atoms): 450 s on 16 vCPUs (AMD EPYC).", "HSE06 single point, in our DFT code (97 atoms): 66 s on 16 vCPUs (AMD EPYC).", "r²SCAN single points that test a closed shell against spin-polarised states, in our DFT code, 3 runs (97 to 325 atoms): 60 to 342 s each on 16 vCPUs (AMD EPYC)."]}